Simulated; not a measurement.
{"formula": "AcFePtO6", "space_group": "P312", "property": "altermagnetism and spin splitting", "method": {"name": "r²SCAN+U (U = 2.5 eV on Fe)", "program": "dft", "known_error": "Its classing of a given order agreed with a second analysis for all 137 antiferromagnets in our tests, so it is as sure as the calculated order and structure."}, "notes": ["The values leave out spin–orbit coupling.", "The remaining notes are on the crystal's structure and ground state.", "In our tests on oxides, the gap in r²SCAN with a U missed measured ones by 0.5 eV on average, and was about as often too wide as too narrow.", "With spin–orbit coupling a gap in r²SCAN+U is usually too narrow, so it needn't be nearer the real one than the gap without.", "r²SCAN+U can choose the wrong magnetic order, or give one to a crystal that really has none."], "structure": {"cell": {"a": 5.136, "c": 5.34}, "sites": [["Fe", "1a", 0, 0, 0], ["Pt", "1c", "1/3", "2/3", 0], ["Ac", "1f", "2/3", "1/3", 0.5], ["O", "6l", 0.0301, 0.3163, 0.1981]], "relaxed_in": "r²SCAN+U (U = 2.5 eV on Fe)", "starting_structure": "a calculated one from the Alexandria database"}, "values": {"is_altermagnet": false, "largest_spin_moment_within_a_sphere_μB": 2.83}, "ground_state": {"method": "r²SCAN+U", "program": "dft", "energy_above_hull_meV_per_atom": 108, "magnetic_order": "antiferromagnetic"}, "notes_on_the_results": {"notes": ["In the calculated order, spins are parallel out to 5.14 Å, and opposed in all of the Fe–Fe pairs at 5.34 Å and in all at 7.41 Å. The real crystal's pattern can be another.", "It isn't an altermagnet, since a translation takes one spin's atoms to the other's, which makes the two spins' bands the same at every k-point. None of the orders that were searched is one."]}}